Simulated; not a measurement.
{"formula": "C14H8N2", "space_group": "P2_1/c", "property": "spin–orbit splittings at the band edges", "method": {"name": "r²SCAN with spin–orbit coupling", "program": "dft", "known_error": "In our tests on 11 semiconductors with no atom heavier than tellurium, r²SCAN's split-off energies were typically 5% under the measured ones (in Carrier and Wei, arXiv:cond-mat/0403409), while its gaps are usually too narrow, and its spin splittings have had only one test against measurement (Sakano et al., arXiv:1205.3005)."}, "notes": ["The bands, and so the gap, were made self-consistent with spin–orbit coupling, with no atom moved.", "The crystal has an inversion, which with time reversal keeps every level twofold, so no band's spins are split.", "Coordinates of k are in the reciprocal axes of the conventional cell.", "The remaining notes are on the crystal's structure and ground state.", "In a crystal of molecules, the gap in r²SCAN+rVV10 was typically 35 to 45% narrower than by G₀W₀ in our tests."], "caution": "The crystal's structure or ground state is in some doubt; see the notes after the results.", "structure": {"cell": {"a": 3.733, "b": 11.27, "c": 11.478, "beta": 94.28}, "sites": [["C", "4e", 0.0044, 0.1586, 0.4444], ["C", "4e", 0.0478, 0.5608, 0.9829], ["C", "4e", 0.0789, 0.7272, 0.5228], ["C", "4e", 0.1938, 0.5826, 0.8759], ["C", "4e", 0.2225, 0.7079, 0.4151], ["C", "4e", 0.2813, 0.6958, 0.842], ["C", "4e", 0.3153, 0.5917, 0.3803], ["H", "4e", 0.0325, 0.6527, 0.5793], ["H", "4e", 0.1162, 0.1466, 0.3609], ["H", "4e", 0.2445, 0.5114, 0.8165], ["H", "4e", 0.3996, 0.7088, 0.7596], ["N", "4e", 0.3939, 0.0023, 0.8504]], "relaxed_in": "r²SCAN+rVV10", "starting_structure": "a measured one from the Crystallography Open Database"}, "values": {"r²SCAN_gap_without_the_coupling_eV": 2.75, "r²SCAN_gap_with_the_coupling_eV": 2.75, "valence_top_at": "Γ", "conduction_bottom_at": "zone-boundary point k = (0.5, 0, 0)", "valence_spin_splitting_meV": 0, "valence_spin_splitting_coefficient_α_eV_Å": 0, "conduction_spin_splitting_meV": 0, "conduction_spin_splitting_coefficient_α_eV_Å": 0}, "ground_state": {"method": "r²SCAN+rVV10", "program": "dft", "energy_above_hull_meV_per_atom": 253, "magnetic_order": "none"}, "notes_on_the_results": {"notes": ["Without the coupling, neither edge is a threefold level that lies clear of the other bands, so no split-off energy is given.", "The remaining notes are on the crystal's structure and ground state.", "The crystal's relaxation moved far from the starting structure.", "Its volume ends 7% smaller than in the measured structure from which it began. The calculation leaves out thermal and zero-point expansion.", "The crystal's relaxation began in space group P2_1 with 48 atoms in the primitive cell, and ended within 0.03 Å of the higher symmetry of space group P2_1/c."]}, "run_times": {"this_property": ["r²SCAN single point, 2 runs (48 atoms): 7 s (24 k-points) and 27 s (90 k-points) on 16 vCPUs (Intel Xeon).", "r²SCAN single point with band energies, 3 runs (48 atoms, 24 k-points): from 14 s (bands at 21 k-points) to 25 s (bands at 73 k-points) on 16 vCPUs (Intel Xeon), summing to 53 s.", "r²SCAN+SOC single point with band energies (48 atoms, 24 k-points, with a search for the band edges over many further k-points): 41 s on 16 vCPUs (Intel Xeon).", "Together these used 34 vCPU-minutes."]}}